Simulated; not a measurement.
{"formula": "Cs2NaMo3F12", "space_group": "R-3m", "property": "magnetic ground state among collinear orders", "method": {"name": "r²SCAN+U (U = 2.7 eV on Mo)", "program": "dft", "known_error": "On oxides and halides with a U in our tests, it told rightly whether a magnet has a net moment or is an antiferromagnet in 158 of 184, missed measured ordered moments by 0.3 μB on average, and gave an order to 10 of 11 that really have none. Its competing phases and elements may have used any of our builds. Put on one zero, their energies agreed within 0.13 meV per atom in nine of ten, but about one magnetic run in fifty ended in another state."}, "notes": ["The moments are spins alone, and a site's is that within a sphere whose radius is about 0.4 of its atom's shortest bond. That holds only a third to three quarters of a 4d or 5d ion's spin.", "A label such as F1 counts that element's sites, in the structure's order.", "The gap in r²SCAN+U may be too narrow, but a U on Mo or W can also open a gap in a crystal that is really a metal."], "caution": "Some of these results are doubtful; see the notes after them.", "values": {"magnetic_order": "ferromagnetic", "kind_of_order_is_decided_in_this_method": false, "net_moment_μB_per_formula_unit": 9.0, "magnetisation_T": 0.32, "site_moments_μB": {"Mo": 1.69, "F1": 0.05, "F2": 0.05}, "list_of_orders": [{"order": "parallel spins", "energy_meV_per_magnetic_atom": 0}, {"order": "spins opposed in none of the Mo–Mo pairs at 3.86 Å, none at 6.69 Å and all at 6.74 Å", "energy_meV_per_magnetic_atom": 0.0}, {"order": "spins opposed in 2/3 of the Mo–Mo pairs at 3.86 Å, 1/3 at 6.69 Å and 1/3 at 6.74 Å", "energy_meV_per_magnetic_atom": 1.1}, {"order": "spins opposed in 2/3 of the Mo–Mo pairs at 3.86 Å, 1/3 at 6.69 Å and 2/3 at 6.74 Å", "energy_meV_per_magnetic_atom": 1.1}]}, "structure": {"cell": {"a": 7.723, "c": 19.083}, "sites": [["Cs", "6c", 0, 0, 0.3667], ["Na", "3a", 0, 0, 0], ["Mo", "9d", 0.5, 0, 0.5], ["F", "18h", 0.1343, 0.8657, 0.1847], ["F", "18h", 0.1456, 0.8544, 0.9384]], "relaxed_in": "r²SCAN+U (U = 2.7 eV on Mo)", "starting_structure": "a calculated one from the Alexandria database"}, "ground_state": {"method": "r²SCAN+U", "program": "dft", "energy_above_hull_meV_per_atom": 20}, "notes_on_the_results": {"notes": ["By their coarse meshes of k-points, the list's energies can be several meV off.", "The magnetic order is undecided, since the lowest states are too close to rank with confidence. One of them has opposed spins and no net moment, and the values are for another.", "This is the lowest state found from seven collinear starts. The list's distances and energies, per Mo, are from rougher runs with fewer k-points, on the structure relaxed from parallel spins. With the full k-points, and relaxed only where that promised a gain, the best other state lies within 0.1 meV per Mo of it. In the rougher runs, an opposed order at +1.1 meV per Mo has a gap in r²SCAN+U that is 0.19 eV narrower than parallel spins'. The list leaves out further states, from +1.1 up."]}}